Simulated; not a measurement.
{"material": "amorphous SiO₂/largely crystalline HfO₂ with an oxide layer of 75% B and 25% Li", "family": "dipole layers between amorphous silica and largely crystalline hafnia", "design": {"dopant": "Li", "codopant": "B", "share": 75}, "added_cations_1e14_per_cm2": {"B": 5.44, "Li": 1.81}, "method": "Learned potentials made this structure. NEP89 quenched the two films, and PET-MAD relaxed them, and then, with every mass set to 25 u, melted the middle of the stack at 5000 K, held it at 3200 K for 4.5 ps, cooled it to 1400 K in 9 ps and then to 100 K, and relaxed it. r²SCAN at 500 eV (PAW, Γ point, dipole correction) then relaxed it for up to 12 steps, towards 0.12 eV/Å. Atoms tagged 0 stayed where the potentials put them, and those tagged 2 moved as one body. The undoped stacks' and crystalline oxides' values were calculated beforehand in the DFT code, with the same PAW files. A threshold shift is the vacuum step of a blank, which is the same stack with a layer of HfO₂, less this stack's.", "check_against_measurements": "This method missed its check: for six elements, differences between mean shifts were 0.32 V off, where 0.25 was allowed and predicting no change gives 0.44. That supports a large change's direction, and not its size. The other quantities are unchecked. No measured shift was compared for B. No measured shift was compared for Li.", "limits": "There is no silicon channel, gate metal or fixed charge, and the layer was put at the interface by hand. The potentials have no explicit long-range electrostatics. PET-MAD's energies favour large dipoles more than r²SCAN's do, so it probably exaggerates differences between layers. The slab's free faces can set its gap. The melt's height is fixed by an assumed volume for each oxide, which the added thickness mostly repeats.", "note": "This is one small glass. Its step scatters from glass to glass by 0.6 to 1.2 V, depending on the layer, so only the mean of many is a prediction. A state's shares are as the DFT code divides it among the atoms, and another division would give other shares.", "zero_of_the_shifts": "The blank only adds HfO₂ to HfO₂, which should shift nothing, yet its vacuum step lies 0.26 ± 0.05 V from that of the stack with no layer, for an unknown cause. So the zero of these shifts is unsure by about that much, and those from the blank were mostly more negative than the measured ones.", "threshold_shift_of_all_cells_V": {"mean": -0.619, "standard_error": 0.096, "cells": 128, "mean_from_the_stack_with_no_layer": -0.355}, "r2SCAN": {"vacuum_step_hafnia_less_silica_eV": -0.133, "slab_gap_eV": 4.124, "highest_filled_state_shares": {"Si": 0.0, "O": 0.93, "Hf": 0.06, "Li": 0.0, "B": 0.0}, "lowest_empty_state_shares": {"Si": 0.28, "O": 0.68, "Hf": 0.02, "Li": 0.02, "B": 0.0}, "threshold_shift_V": -1.7, "largest_force_left_eV_per_angstrom": 0.232, "dopants": {"B": {"effective_coordination_number": 2.9, "oxygen_bond_angstrom": 1.371, "share_of_its_oxygens_on_Si": 0.06, "share_of_its_oxygens_on_Hf": 0.94}, "Li": {"effective_coordination_number": 2.86, "oxygen_bond_angstrom": 1.983, "share_of_its_oxygens_on_Si": 0.5, "share_of_its_oxygens_on_Hf": 0.83}}, "Si_O_Si_bridges": 47, "oxygens_on_one_Si": 3, "O_O_bonds": 0}, "structure_from_the_learned_potentials": {"cell_angstrom": [10.5, 10.5, 29.0], "elements": "Si O O O O Si O Si O O O O O O O O Si O O O O Si Si O Si Si Si Si O O O O O O O O O Si O O O Si Si O O O Si O Si Si Si Si O O Si O O O O O O O Si Si O O Si Si O Si O O Hf O O O Hf O O Hf O Hf Hf Hf O O O Hf Hf Hf O O O O O O O O O O O Hf O Hf Hf O O O Hf Hf O Hf O Hf O O O O O Hf Hf O O O O O Hf O O O O Hf Hf O Hf O O O O O O O Hf Hf Li O B B B O O O O O Li O O B O B O B", "tags": "111110011001101000000000011101110111111111001001100110110110101100000001212111111121211212121212122122221121111111212222212221112212211122221222111111111111111111", "positions_angstrom": [[1.505, 9.373, 11.608], [6.264, 4.296, 11.991], [8.056, 10.147, 13.096], [2.225, 7.906, 11.432], [4.347, 0.208, 10.852], [8.188, 0.898, 7.13], [1.486, 5.811, 5.481], [3.547, 0.823, 12.216], [0.377, 6.34, 12.171], [5.612, 6.841, 7.477], [10.018, 4.666, 8.74], [8.054, 3.403, 10.098], [9.478, 4.824, 13.609], [2.063, 1.444, 8.101], [8.662, 9.012, 10.762], [3.98, 1.221, 6.152], [5.26, 0.381, 6.723], [0.76, 6.857, 7.796], [5.217, 0.581, 8.323], [10.128, 4.132, 6.234], [8.543, 2.496, 7.456], [6.962, 6.324, 8.276], [1.515, 7.2, 6.39], [6.756, 0.891, 6.318], [4.861, 9.972, 9.431], [1.798, 6.338, 11.45], [9.293, 2.437, 10.632], [8.243, 1.326, 13.3], [9.312, 0.175, 6.155], [2.991, 2.317, 11.695], [8.4, 5.699, 11.371], [2.798, 5.212, 12.086], [3.102, 7.544, 6.604], [0.083, 9.302, 12.341], [4.259, 0.945, 13.648], [2.383, 10.275, 12.584], [6.286, 9.454, 10.065], [10.329, 3.486, 13.164], [1.519, 10.236, 10.229], [10.272, 1.651, 9.572], [6.506, 5.508, 9.617], [5.906, 3.543, 13.404], [1.259, 4.335, 6.194], [4.125, 8.691, 8.738], [1.673, 5.784, 9.967], [7.865, 5.227, 7.41], [2.407, 1.551, 6.47], [8.776, 7.566, 13.08], [9.348, 6.113, 12.605], [0.943, 5.465, 8.617], [9.067, 4.085, 7.489], [7.764, 9.142, 9.436], [6.781, 2.147, 13.271], [0.387, 9.993, 8.02], [9.003, 9.021, 12.365], [9.599, 2.152, 13.685], [1.448, 0.438, 5.774], [8.477, 1.393, 11.565], [4.17, 3.647, 13.513], [7.754, 7.709, 8.708], [10.271, 3.382, 11.526], [8.077, 10.421, 8.475], [7.294, 4.69, 10.779], [2.79, 3.658, 12.601], [0.643, 8.482, 5.837], [5.111, 9.277, 6.398], [0.287, 9.986, 6.396], [4.492, 8.036, 7.282], [2.027, 2.975, 5.737], [0.948, 0.635, 9.021], [1.867, 4.512, 7.697], [10.112, 4.578, 18.036], [8.509, 9.66, 21.981], [4.853, 4.304, 17.314], [4.628, 9.653, 23.467], [7.387, 0.874, 18.632], [9.397, 1.04, 19.207], [8.101, 1.046, 15.198], [1.343, 7.527, 16.095], [3.972, 4.409, 15.647], [5.956, 5.64, 19.513], [5.126, 7.672, 19.279], [0.675, 0.899, 23.078], [0.502, 9.237, 16.735], [7.394, 0.911, 21.698], [8.689, 6.245, 19.853], [0.785, 9.605, 18.785], [5.926, 0.906, 23.091], [7.681, 4.526, 19.27], [3.266, 6.144, 21.987], [3.945, 7.933, 17.692], [1.82, 9.646, 23.505], [3.429, 6.164, 19.82], [4.629, 6.148, 23.469], [6.876, 9.856, 16.27], [1.821, 6.144, 23.506], [9.42, 0.391, 17.172], [7.074, 6.16, 23.519], [1.824, 2.645, 23.505], [2.336, 4.614, 18.563], [4.679, 4.404, 21.504], [0.677, 7.897, 23.082], [4.675, 0.901, 21.506], [0.676, 4.397, 23.081], [2.389, 0.502, 18.768], [4.267, 0.784, 17.842], [4.632, 2.656, 23.46], [6.089, 3.022, 19.437], [5.464, 1.008, 19.468], [10.06, 7.748, 19.42], [2.062, 0.091, 16.724], [3.885, 0.662, 15.766], [3.521, 2.37, 19.79], [1.171, 3.467, 17.263], [9.922, 0.911, 21.494], [3.382, 9.78, 19.925], [9.926, 7.905, 21.498], [4.679, 7.896, 21.509], [9.879, 9.66, 23.452], [5.925, 4.406, 23.093], [8.512, 6.16, 21.987], [4.103, 9.16, 15.631], [7.397, 7.908, 21.701], [7.075, 2.658, 23.513], [7.071, 9.658, 23.51], [9.368, 8.213, 17.594], [4.45, 4.216, 19.3], [5.992, 9.511, 19.52], [2.148, 0.896, 21.69], [9.88, 6.154, 23.46], [8.69, 2.776, 19.882], [8.51, 2.661, 21.982], [3.265, 9.647, 21.988], [8.839, 9.576, 19.822], [7.538, 9.286, 18.066], [1.176, 6.668, 19.147], [9.923, 4.408, 21.498], [2.152, 7.895, 21.697], [7.396, 4.413, 21.703], [2.148, 4.396, 21.692], [7.935, 4.096, 17.302], [9.882, 2.656, 23.454], [5.928, 7.904, 23.096], [3.264, 2.648, 21.983], [6.627, 0.292, 11.543], [0.8, 1.93, 18.581], [6.843, 0.603, 15.805], [9.291, 4.012, 17.091], [2.193, 6.509, 15.915], [1.427, 3.522, 13.494], [10.024, 10.044, 15.13], [9.98, 3.261, 16.167], [5.813, 1.462, 15.824], [6.637, 7.587, 18.046], [6.499, 3.287, 16.451], [6.009, 4.251, 14.838], [3.581, 6.76, 15.672], [2.222, 5.853, 19.15], [1.975, 5.15, 15.92], [9.209, 0.359, 15.81], [2.948, 2.704, 16.064], [3.949, 8.04, 16.35]]}, "structure_after_r2SCAN": {"cell_angstrom": [10.5, 10.5, 29.0], "elements": "Si O O O O Si O Si O O O O O O O O Si O O O O Si Si O Si Si Si Si O O O O O O O O O Si O O O Si Si O O O Si O Si Si Si Si O O Si O O O O O O O Si Si O O Si Si O Si O O Hf O O O Hf O O Hf O Hf Hf Hf O O O Hf Hf Hf O O O O O O O O O O O Hf O Hf Hf O O O Hf Hf O Hf O Hf O O O O O Hf Hf O O O O O Hf O O O O Hf Hf O Hf O O O O O O O Hf Hf Li O B B B O O O O O Li O O B O B O B", "tags": "111110011001101000000000011101110111111111001001100110110110101100000001212111111121211212121212122122221121111111212222212221112212211122221222111111111111111111", "positions_angstrom": [[1.604, 9.401, 11.609], [6.465, 4.284, 11.931], [8.199, 10.122, 13.087], [2.365, 7.949, 11.416], [4.244, 0.159, 10.77], [8.188, 0.898, 7.13], [1.486, 5.811, 5.481], [3.639, 0.826, 12.156], [0.563, 6.36, 12.231], [5.612, 6.841, 7.477], [10.018, 4.666, 8.74], [8.208, 3.372, 10.123], [9.641, 4.813, 13.581], [2.063, 1.444, 8.101], [8.689, 8.972, 10.733], [3.98, 1.221, 6.152], [5.26, 0.381, 6.723], [0.76, 6.857, 7.796], [5.217, 0.581, 8.323], [10.128, 4.132, 6.234], [8.543, 2.496, 7.456], [6.962, 6.324, 8.276], [1.515, 7.2, 6.39], [6.756, 0.891, 6.318], [4.861, 9.972, 9.431], [1.947, 6.366, 11.437], [9.501, 2.486, 10.634], [8.574, 1.297, 13.195], [9.312, 0.175, 6.155], [3.167, 2.352, 11.721], [8.613, 5.694, 11.304], [3.016, 5.254, 12.014], [3.102, 7.544, 6.604], [0.166, 9.246, 12.266], [4.658, 0.752, 13.406], [2.416, 10.368, 12.602], [6.262, 9.42, 10.072], [10.579, 3.522, 13.152], [1.537, 10.259, 10.228], [10.364, 1.744, 9.473], [6.603, 5.489, 9.626], [6.205, 3.477, 13.303], [1.259, 4.335, 6.194], [4.125, 8.691, 8.738], [1.681, 5.809, 9.964], [7.865, 5.227, 7.41], [2.407, 1.551, 6.47], [8.875, 7.533, 13.04], [9.514, 6.102, 12.582], [0.943, 5.465, 8.617], [9.067, 4.085, 7.489], [7.74, 9.151, 9.452], [7.111, 2.11, 13.199], [0.387, 9.993, 8.02], [9.093, 8.98, 12.306], [9.904, 2.153, 13.622], [1.448, 0.438, 5.774], [8.875, 1.327, 11.545], [4.464, 3.631, 13.459], [7.754, 7.709, 8.708], [10.498, 3.447, 11.497], [8.077, 10.421, 8.475], [7.481, 4.697, 10.739], [3.04, 3.72, 12.602], [0.643, 8.482, 5.837], [5.111, 9.277, 6.398], [0.287, 9.986, 6.396], [4.492, 8.036, 7.282], [2.027, 2.975, 5.737], [0.948, 0.635, 9.021], [1.867, 4.512, 7.697], [10.636, 4.349, 17.985], [9.356, 9.437, 21.841], [5.538, 4.18, 17.203], [5.475, 9.43, 23.327], [8.142, 0.643, 18.546], [10.18, 0.802, 19.091], [8.659, 0.937, 15.153], [2.035, 7.543, 15.898], [4.53, 4.391, 15.622], [6.771, 5.41, 19.374], [5.934, 7.413, 19.119], [1.521, 0.676, 22.938], [1.149, 9.199, 16.592], [8.24, 0.688, 21.558], [9.496, 6.052, 19.714], [1.456, 9.57, 18.669], [6.772, 0.683, 22.952], [8.534, 4.293, 19.106], [4.113, 5.921, 21.847], [4.774, 7.753, 17.514], [2.666, 9.423, 23.366], [4.219, 5.97, 19.659], [5.475, 5.925, 23.329], [7.488, 9.714, 16.229], [2.667, 5.92, 23.366], [10.111, 0.307, 17.03], [7.92, 5.937, 23.38], [2.67, 2.422, 23.365], [3.054, 4.44, 18.436], [5.525, 4.181, 21.364], [1.523, 7.674, 22.942], [5.521, 0.678, 21.366], [1.522, 4.173, 22.941], [3.134, 0.383, 18.719], [4.974, 0.606, 17.708], [5.478, 2.433, 23.321], [6.859, 2.797, 19.265], [6.241, 0.781, 19.33], [10.819, 7.539, 19.28], [2.729, 0.007, 16.63], [4.475, 0.528, 15.711], [4.29, 2.159, 19.662], [1.819, 3.339, 17.18], [10.768, 0.688, 21.354], [4.141, 9.604, 19.773], [10.772, 7.682, 21.359], [5.525, 7.673, 21.369], [10.725, 9.437, 23.312], [6.772, 4.183, 22.954], [9.358, 5.937, 21.847], [4.752, 9.043, 15.47], [8.243, 7.685, 21.561], [7.921, 2.434, 23.374], [7.918, 9.434, 23.371], [10.132, 8.072, 17.452], [5.25, 4.005, 19.186], [6.742, 9.268, 19.37], [2.994, 0.673, 21.55], [10.726, 5.931, 23.32], [9.482, 2.548, 19.748], [9.356, 2.438, 21.843], [4.111, 9.424, 21.848], [9.591, 9.328, 19.694], [8.283, 9.068, 17.943], [1.992, 6.555, 18.934], [10.77, 4.185, 21.358], [2.998, 7.672, 21.557], [8.243, 4.19, 21.563], [2.994, 4.173, 21.552], [8.556, 3.87, 17.089], [10.728, 2.433, 23.314], [6.774, 7.68, 22.956], [4.111, 2.425, 21.843], [6.175, -0.11, 12.581], [1.513, 1.799, 18.464], [7.44, 0.452, 15.745], [9.912, 3.849, 16.911], [2.814, 6.467, 15.77], [1.675, 3.609, 13.478], [10.644, 10.001, 14.968], [10.687, 3.241, 15.961], [6.39, 1.287, 15.657], [7.44, 7.341, 17.884], [7.064, 3.209, 16.277], [6.421, 4.184, 14.713], [4.223, 6.644, 15.515], [3.004, 5.693, 18.987], [2.528, 5.132, 15.863], [9.83, 0.292, 15.674], [3.522, 2.645, 16.014], [4.657, 7.905, 16.192]]}, "run_times": ["melt and quench of 2 cells with the learned potential PET-MAD, 64 runs (162 atoms): 2,270 to 5,914 s each on 4 vCPUs (AMD EPYC, Intel Xeon).", "r²SCAN relaxation, 128 runs (162 atoms): 100 to 643 s each on 16 vCPUs (AMD EPYC, Intel Xeon).", "HSE06 single point, 4 runs (162 atoms): 391 to 588 s each on 16 vCPUs (AMD EPYC)."]}